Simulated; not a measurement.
{"formula": "Mg2PdSn", "space_group": "P6_3/mmc", "property": "electric field gradients and quadrupole couplings", "method": {"name": "r²SCAN", "program": "our DFT code", "known_error": "In our tests on 74 crystals, 83 quadrupole couplings of various elements lay typically 10% from the measured ones, and within 25% four times in five, though small ones can be far off."}, "notes": ["The gradients are for atoms at rest. Vzz is the tensor's principal value of largest size. A coupling is the size of eQVzz/h, for the isotope's tabulated quadrupole moment Q (Stone, IAEA, INDC(NDS)-0833, 2021).", "Spin–orbit coupling is left out, which can move the gradients at and beside Sn. In our tests it moved some heavy elements' by next to nothing, and Bi's in Bi₂Se₃ by over half.", "The gradient at Pd is what is left of large parts that cancel. In our repeats of gradients over 0.3 × 10²¹ V/m² that passed our other checks, our DFT code's and VASP's sizes differed by over a quarter at 3 of 36 sites of Pd and 12 of 55 of Pt."], "caution": "Some of these results are doubtful; see the notes after them.", "structure": {"cell": {"a": 4.618, "c": 8.534}, "sites": [["Mg", "4f", "1/3", "2/3", 0.5767], ["Pd", "2c", "1/3", "2/3", 0.25], ["Sn", "2b", 0, 0, 0.25]], "relaxed_in": "r²SCAN", "starting_structure": "a calculated one from the Alexandria database"}, "values": {"sites": {"Mg": {"Vzz_1e21_V_per_m2": -0.46, "asymmetry": 0.0, "Vzz_axis": "along c (along its bonds to Mg and Pd)", "isotope": "25Mg", "quadrupole_coupling_size_MHz": 2.2, "highest_NQR_line_MHz": 0.659}, "Pd": {"Vzz_1e21_V_per_m2": 3.26, "asymmetry": 0.0, "isotope": "105Pd", "quadrupole_coupling_size_MHz": 52.1, "highest_NQR_line_MHz": 15.6}, "Sn": {"Vzz_1e21_V_per_m2": 23.3, "asymmetry": 0.0}}}, "ground_state": {"method": "r²SCAN", "program": "our DFT code", "energy_above_hull_meV_per_atom": 33, "magnetic_order": "none"}, "notes_on_the_results": {"notes": ["At Pd and Sn, a coarser mesh of k-points may change the gradient by up to a quarter, or by 0.04 × 10²¹ V/m² where it is small."]}, "run_times": {"this_property": ["Our DFT code, r²SCAN single point with electric field gradients (8 atoms, 3,240 k-points): 9 s on 16 vCPUs (AMD EPYC).", "Our DFT code, r²SCAN single point with electric field gradients (8 atoms, 1,568 k-points): 21 s on 4 vCPUs (AMD EPYC).", "Together these used 3.8 vCPU-minutes."]}}